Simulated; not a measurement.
{"film": "amorphous ZrO₂", "guest": "Co", "charge": "+1", "method": "Plane-wave PAW DFT in our DFT code, at Γ, in fixed periodic cells with one added atom of the guest. Many starts were proposed by a learned potential, and r²SCAN found every structure here, with a cutoff of 330 eV, coarse grids and a held total spin. Energies are single points at those structures, with a free spin and the program's search for lower electronic states, in r²SCAN, r²SCAN+rVV10 and PBEsol at 570 eV, and in HSE06 and DD-PBE0 at 510 eV. (The cutoffs are smooth, and the program's warnings quote their upper ends, 10% higher.) Another method may prefer another site, spin or path than r²SCAN's. DD-PBE0 is PBE0 with 1/ε∞ of exact exchange, here 0.22. A full shell with a wide gap was tested for a magnetic state only in r²SCAN. There is no spin–orbit coupling, and no thermal or zero-point term. A cell's highest filled and lowest empty Kohn–Sham levels are given where they lie at the guest, shifted for its images, which can put them outside the gap.", "cells": "The film is modelled by 6 periodic cells, with no surface, which were chosen from 12 for a low energy and a wide gap. First the learned potential PET-MAD-S 1.6 quenched them from the melt at a median rate of about 70 K/ps, with springs to keep hot anions from pairing. r²SCAN, in an earlier build of our DFT code, then aged each by keeping whichever of over 100 local disturbances lowered it, and r²SCAN+rVV10 relaxed it to zero stress. This record uses 3 of them.", "check_against_measurements": "This film and charge haven't been checked. In the method's main check, which it missed, singly charged ions' barriers in SiO₂ and As₂Se₃ were about a quarter too low. Six looser comparisons were from 56% too low to 31% too high, and four disputed or doubtful measurements were missed by factors of 2 to 9.", "known_errors": "Cells' barriers scatter by a median 21% of their mean. A missed chain leaves a barrier too high, and a missed site too low. Searched twice as hard from another seed, 11 barriers under 2.8 eV moved by a mean of 7% (37% at worst). Higher ones are usually too high: 11 moved by a mean of 12% (39% at worst), mostly downwards. The RPA, at r²SCAN's structures, differed from 113 full shells' barriers by a mean of 4%, and VASP's r²SCAN from 14 barriers by 1%. In cells four times as large, 9 barriers at charge +1 moved by a mean of 1.4%, and 3 other saddles weren't found again. Real films have rarer and deeper traps, and other defects, than a few small cells do.", "film_alone": {"atoms_in_a_cell": {"O": 72, "Zr": 36}, "density_g_per_cm3": 5.51, "r²SCAN_permittivity_at_Γ_as_a_median_of_three_cells": {"static": 21.48, "optical": 4.61}, "gap_at_Γ_eV": {"r²SCAN": 4.1, "r²SCAN+rVV10": 4.09, "PBEsol": 3.59, "HSE06": 5.17, "DD-PBE0": 5.66}}, "definitions": "A cell's barrier is the highest top on the lowest chain of hops found that takes the guest from its lowest site to a site at least 10 Å away, and counts from the lowest site. The search, in r²SCAN, pulled the guest from the low sites in many directions, ran elastic bands between some of them, converged the saddles that mattered, and relaxed to both sides of each. The other methods were run only at the first site and r²SCAN's one or two highest tops, so they can miss their own highest. It's that atom's own barrier, with no field and no other defect. The charge is the whole cell's, and the barrier has no correction for its images. The film's strain energy is that of its atoms as they stand, with the guest taken away, over the untouched film. Its lasting change compares the last site with the first, each emptied and relaxed. Two of the film's atoms count as bonded up to 0.33 Å over their covalent radii's sum, unless both are Si, Ge, B or P and they share two or more N, O or C neighbours. A bond is listed as broken or made only if their distance also changes by over 0.5 Å, and a metal's contacts with metals, Si or Ge aren't listed.", "this_charge's_mean_energy_over_the_stablest_at_mid-gap_eV": {"r²SCAN": 0.75, "HSE06": 1.32}, "mean_barrier_eV": {"r²SCAN": 2.11, "r²SCAN+rVV10": 2.13, "PBEsol": 1.78, "HSE06": 2.08, "DD-PBE0": 2.08}, "methods_spread_percent_of_r²SCAN's": 17, "methods_agree_on_the_cells'_order": true, "rates": {"about": "log₁₀ of the rate a second of such a move, from each method's mean barrier, with an assumed prefactor of 10¹³ a second, no field, and the film and the charge unchanged. An error of 0.2 eV is 1.5 powers of ten at 400 °C.", "100 °C": {"r²SCAN": -15.5, "r²SCAN+rVV10": -15.8, "PBEsol": -11.0, "HSE06": -15.1, "DD-PBE0": -15.1, "r²SCAN's_slowest_and_fastest_cells": [-16.6, -13.5]}, "400 °C": {"r²SCAN": -2.8, "r²SCAN+rVV10": -2.9, "PBEsol": -0.3, "HSE06": -2.6, "DD-PBE0": -2.6, "r²SCAN's_slowest_and_fastest_cells": [-3.4, -1.7]}}, "by_cell": {"cell 1": {"search": "279 pulls and 23 bands met 88 sites and 22 converged saddles, in 8,227 force calls, of which the last 3,724 gained little or nothing.", "barrier_eV": {"r²SCAN": 2.19, "r²SCAN+rVV10": 2.2, "PBEsol": 1.96, "HSE06": 2.15, "DD-PBE0": 2.15}, "r²SCAN": {"lowest_site": {"film's_bonds_changed": "none", "neighbours_Å": "O 2.01, O 2.07, O 2.11, O 2.16, O 2.46", "guest's_Bader_charge_e": 0.9, "cell's_moment_μB": 2.0, "guest's_Hirshfeld_moment_μB": 1.96, "highest_filled_level": {"over_the_film's_valence_edge_eV": 2.52, "share_on_the_guest": 0.82}, "film's_strain_energy_eV": 0.68, "atoms_within_3.6_Å_of_the_guest_xyz": "O -0.74 1.74 -0.67; O 1.30 -1.22 1.05; O -1.47 -1.52 0.05; O -0.18 -0.25 -2.14; O -1.53 0.70 1.79; O 2.05 1.24 1.42; Zr 2.87 -0.20 0.09; O 2.34 1.55 -1.20; Zr 0.06 -3.06 0.38; Zr -2.17 0.54 -2.14; O 0.76 -2.76 -1.58; Zr -2.38 -1.20 1.99; Zr -1.96 2.58 0.81; O 2.73 -0.94 -1.79; Zr 0.84 3.11 -1.06; Zr 1.69 0.53 -2.97; O -3.25 1.32 -0.47; Zr 1.96 -0.26 2.96"}, "highest_top": {"distance_from_the_lowest_site_Å": 2.3, "film's_bonds_changed_since_then": "none", "neighbours_Å": "O 1.96, O 2.01, O 2.12, O 2.31, Zr 2.45, O 2.47, Zr 2.60", "guest's_Bader_charge_e": 0.85, "cell's_moment_μB": 2.0, "guest's_Hirshfeld_moment_μB": 1.85, "highest_filled_level": {"over_the_film's_valence_edge_eV": 1.93, "share_on_the_guest": 0.81}, "lowest_empty_level": {"over_the_film's_valence_edge_eV": 3.71, "share_on_the_guest": 0.36}, "film's_strain_energy_eV": 1.28, "atoms_within_3.6_Å_of_the_guest_xyz": "O 1.39 -0.75 -1.17; O -1.58 1.15 -0.47; O 0.66 1.39 1.46; O -1.62 -0.30 1.62; Zr 2.30 0.27 0.79; O 1.23 -1.47 1.57; Zr -2.44 -0.82 -0.32; Zr -1.35 1.82 1.54; O -1.49 -1.13 -2.21; O -1.32 -2.60 0.04; O 2.31 1.68 -0.80; Zr 0.07 -2.62 -1.90"}, "hops": [{"top_eV": 2.19, "neighbours_at_the_top_Å": "O 1.96, O 2.01, O 2.12, O 2.31, Zr 2.45, O 2.47, Zr 2.60", "next_site_eV": 1.75, "neighbours_there_Å": "O 2.02, O 2.05, O 2.17, O 2.24, O 2.25, O 2.26, Zr 2.47, Zr 2.55", "guest_moves_Å": 2.8, "film's_largest_move_Å": 0.3, "lesser_sites_passed": 1}, {"top_eV": 2.1, "neighbours_at_the_top_Å": "O 1.81, O 1.83, O 2.21, O 2.34", "next_site_eV": 0.63, "neighbours_there_Å": "O 2.07, O 2.09, O 2.19, O 2.27, O 2.31, O 2.32, Zr 2.68", "guest_moves_Å": 2.6, "film's_largest_move_Å": 0.3, "lesser_sites_passed": 1}, {"top_eV": 1.62, "neighbours_at_the_top_Å": "O 2.05, O 2.17, O 2.22, O 2.25, O 2.34", "next_site_eV": 1.11, "neighbours_there_Å": "O 1.92, O 2.01, O 2.07, O 2.12, Zr 2.54", "guest_moves_Å": 2.9, "film's_largest_move_Å": 0.9, "lesser_sites_passed": 2}, {"top_eV": 1.92, "neighbours_at_the_top_Å": "O 1.86, O 1.97, O 2.00, Zr 2.62", "next_site_eV": 1.03, "neighbours_there_Å": "O 1.87, O 1.94, O 2.13, O 2.17, O 2.26, Zr 2.81", "guest_moves_Å": 3.0, "film's_largest_move_Å": 1.2, "lesser_sites_passed": 2}, {"top_eV": 1.58, "neighbours_at_the_top_Å": "O 1.90, O 1.95, O 2.09, O 2.13, Zr 2.54", "next_site_eV": 1.2, "neighbours_there_Å": "O 1.89, O 2.03, O 2.10, O 2.19, O 2.21, Zr 2.53", "guest_moves_Å": 1.7, "film's_largest_move_Å": 0.7, "lesser_sites_passed": 1}, {"top_eV": 2.16, "neighbours_at_the_top_Å": "O 1.93, O 1.99, O 2.15, O 2.17, O 2.24, Zr 2.62, Zr 2.69", "next_site_eV": 1.51, "neighbours_there_Å": "O 1.94, O 1.97, O 2.05, O 2.05, O 2.11, Zr 2.59, Zr 2.69", "guest_moves_Å": 1.9, "film's_largest_move_Å": 1.1, "lesser_sites_passed": 2}], "film's_bonds_changed_at_the_end": {"broken": {"Zr–O": 3}, "made": {"Zr–O": 2}}, "lasting_change_in_the_film_eV": 0.0}}, "cell 2": {"search": "5 paths that a learned potential proposed, 267 pulls and 16 bands met 70 sites and 19 converged saddles, in 7,089 force calls, of which the last 3,824 gained little or nothing.", "barrier_eV": {"r²SCAN": 1.96, "r²SCAN+rVV10": 1.97, "PBEsol": 1.62, "HSE06": 1.96, "DD-PBE0": 1.96}, "r²SCAN": {"lowest_site": {"film's_bonds_changed": "none", "neighbours_Å": "O 1.88, O 1.95, O 2.26", "guest's_Bader_charge_e": 0.83, "cell's_moment_μB": 2.0, "guest's_Hirshfeld_moment_μB": 1.98, "highest_filled_level": {"over_the_film's_valence_edge_eV": 2.22, "share_on_the_guest": 0.78}, "film's_strain_energy_eV": 0.88, "atoms_within_3.6_Å_of_the_guest_xyz": "O -1.13 -0.79 -1.28; O 0.84 -0.13 1.76; O -0.48 2.19 0.30; O 2.67 0.04 -0.50; Zr 0.30 -2.10 2.05; Zr -2.38 -1.88 0.07; O -2.95 0.23 0.73; O 1.08 -0.12 -2.92; Zr -2.06 1.96 1.53; Zr 2.84 0.16 1.55; O -0.57 -3.21 0.50; O -1.65 -1.50 2.54; O 1.58 2.46 -1.74; Zr -1.00 -0.31 -3.24; O 1.32 -2.57 -1.83; O 2.06 -2.68 1.18"}, "highest_top": {"distance_from_the_lowest_site_Å": 8.2, "film's_bonds_changed_since_then": {"broken": {"Zr–O": 2}, "made": {"Zr–O": 3}}, "neighbours_Å": "O 1.84, O 1.93, O 2.07, Zr 2.52", "guest's_Bader_charge_e": 0.87, "cell's_moment_μB": 2.0, "guest's_Hirshfeld_moment_μB": 1.9, "highest_filled_level": {"over_the_film's_valence_edge_eV": 2.07, "share_on_the_guest": 0.76}, "lowest_empty_level": {"over_the_film's_valence_edge_eV": 3.78, "share_on_the_guest": 0.42}, "film's_strain_energy_eV": 2.22, "atoms_within_3.6_Å_of_the_guest_xyz": "O 0.25 -0.71 1.68; O 0.24 1.31 -1.40; O -0.63 -1.25 -1.53; Zr 1.36 2.11 0.23; O 1.47 -2.10 -0.30; Zr -0.45 -2.56 0.90; O -0.48 2.54 1.31; O 2.88 0.72 0.45; O -2.39 -1.87 0.18; Zr -0.91 0.09 -3.04; O -3.03 1.30 -0.02; Zr 1.04 -2.55 -2.26"}, "hops": [{"top_eV": 1.6, "neighbours_at_the_top_Å": "O 1.98, O 1.99, O 2.01, O 2.09, Zr 2.53", "next_site_eV": 1.27, "neighbours_there_Å": "O 1.98, O 1.98, O 2.12, O 2.21, O 2.35, Zr 2.63", "guest_moves_Å": 3.9, "film's_largest_move_Å": 0.3, "lesser_sites_passed": 1}, {"top_eV": 1.83, "neighbours_at_the_top_Å": "O 1.97, O 2.00, O 2.06, O 2.15, O 2.50, Zr 2.59", "next_site_eV": 1.21, "neighbours_there_Å": "O 1.83, O 1.94, O 1.96", "guest_moves_Å": 2.7, "film's_largest_move_Å": 0.3, "lesser_sites_passed": 2}, {"top_eV": 1.7, "neighbours_at_the_top_Å": "O 1.96, O 2.06, O 2.10, O 2.18, O 2.28, Zr 2.50", "next_site_eV": 1.5, "neighbours_there_Å": "O 1.94, O 2.03, O 2.05, O 2.16, O 2.18, Zr 2.48", "guest_moves_Å": 1.6, "film's_largest_move_Å": 1.1, "lesser_sites_passed": 2}, {"top_eV": 1.96, "neighbours_at_the_top_Å": "O 1.84, O 1.93, O 2.07, Zr 2.52", "next_site_eV": 1.11, "neighbours_there_Å": "O 1.86, O 1.92, O 2.09, O 2.46", "guest_moves_Å": 2.6, "film's_largest_move_Å": 1.1, "lesser_sites_passed": 1}, {"top_eV": 1.54, "neighbours_at_the_top_Å": "O 1.96, O 2.01, O 2.17, O 2.31, Zr 2.63, Zr 2.68", "next_site_eV": 1.13, "neighbours_there_Å": "O 1.97, O 2.05, O 2.24, O 2.38, Zr 2.87", "guest_moves_Å": 2.2, "film's_largest_move_Å": 0.3, "lesser_sites_passed": 1}], "film's_bonds_changed_at_the_end": "none", "lasting_change_in_the_film_eV": 0.0}}, "cell 3": {"search": "5 paths that a learned potential proposed, 644 pulls and 22 bands met 193 sites and 47 converged saddles, in 17,726 force calls, of which the last 3,950 gained little or nothing.", "barrier_eV": {"r²SCAN": 2.19, "r²SCAN+rVV10": 2.2, "PBEsol": 1.75, "HSE06": 2.13, "DD-PBE0": 2.13}, "r²SCAN": {"lowest_site": {"film's_bonds_changed": {"broken": {"Zr–O": 12}, "made": {"Zr–O": 11}}, "neighbours_Å": "O 2.03, O 2.08, O 2.16, O 2.25, O 2.39", "guest's_Bader_charge_e": 0.91, "cell's_moment_μB": 2.0, "guest's_Hirshfeld_moment_μB": 1.98, "highest_filled_level": {"over_the_film's_valence_edge_eV": 2.66, "share_on_the_guest": 0.87}, "film's_strain_energy_eV": 0.83, "atoms_within_3.6_Å_of_the_guest_xyz": "O 1.66 -0.96 -0.66; O 1.00 0.16 1.82; O -0.18 0.19 -2.14; O -0.91 -1.70 1.17; O -1.58 1.07 1.44; O 0.41 2.56 -0.55; Zr -1.32 1.91 -1.61; Zr 0.63 -1.82 -2.19; Zr 0.68 -1.75 2.66; O -3.05 0.74 -1.23; Zr -2.54 -0.59 2.14; Zr -0.13 1.45 3.07"}, "highest_top": {"distance_from_the_lowest_site_Å": 8.2, "film's_bonds_changed_since_then": "none", "neighbours_Å": "O 1.91, O 1.93, O 2.06, O 2.17, Zr 2.50, Zr 2.63", "guest's_Bader_charge_e": 0.79, "cell's_moment_μB": 2.0, "guest's_Hirshfeld_moment_μB": 1.77, "highest_filled_level": {"over_the_film's_valence_edge_eV": 1.91, "share_on_the_guest": 0.84}, "lowest_empty_level": {"over_the_film's_valence_edge_eV": 3.65, "share_on_the_guest": 0.51}, "film's_strain_energy_eV": 1.22, "atoms_within_3.6_Å_of_the_guest_xyz": "O -0.91 -0.73 1.52; O 1.78 -0.13 0.75; O -1.92 0.46 -0.60; O -0.35 -0.91 -1.94; Zr -1.71 -1.76 -0.48; O 0.21 2.47 -0.77; Zr -0.70 1.30 -2.18; Zr 1.77 2.00 0.60; Zr 1.04 -0.68 2.66; O 1.95 -2.36 -0.83; O -1.35 2.44 1.58; O 1.18 1.50 2.61; O -0.64 -3.21 0.41; O 1.25 1.05 -3.06; Zr -3.02 1.70 0.60"}, "hops": [{"top_eV": 2.05, "neighbours_at_the_top_Å": "O 1.88, O 1.90, O 2.04, O 2.12, Zr 2.62", "next_site_eV": 1.89, "neighbours_there_Å": "O 1.83, O 2.00, O 2.04, O 2.11, Zr 2.62", "guest_moves_Å": 3.0, "film's_largest_move_Å": 0.8, "lesser_sites_passed": 1}, {"top_eV": 2.08, "neighbours_at_the_top_Å": "O 1.84, O 1.99, O 2.09, O 2.37, Zr 2.58", "next_site_eV": 1.75, "neighbours_there_Å": "O 1.98, O 2.12, O 2.12, O 2.14, O 2.28, O 2.44, Zr 2.52", "guest_moves_Å": 1.1, "film's_largest_move_Å": 0.4}, {"top_eV": 2.07, "neighbours_at_the_top_Å": "O 1.92, O 2.04, O 2.05, O 2.15, Zr 2.49", "next_site_eV": 0.53, "neighbours_there_Å": "O 2.06, O 2.06, O 2.07, O 2.10", "guest_moves_Å": 4.2, "film's_largest_move_Å": 0.9, "lesser_sites_passed": 6}, {"top_eV": 1.84, "neighbours_at_the_top_Å": "O 1.81, O 1.91, O 2.04, O 2.41", "next_site_eV": 0.91, "neighbours_there_Å": "O 2.02, O 2.05, O 2.19, O 2.29, O 2.31, Zr 2.65", "guest_moves_Å": 3.7, "film's_largest_move_Å": 0.4, "lesser_sites_passed": 1}, {"top_eV": 2.19, "neighbours_at_the_top_Å": "O 1.91, O 1.93, O 2.06, O 2.17, Zr 2.50, Zr 2.63", "next_site_eV": 1.38, "neighbours_there_Å": "O 1.95, O 1.99, O 2.04, O 2.10, O 2.15, Zr 2.58, Zr 2.69", "guest_moves_Å": 3.4, "film's_largest_move_Å": 0.2, "lesser_sites_passed": 3}, {"top_eV": 1.99, "neighbours_at_the_top_Å": "O 1.84, O 1.98, O 1.99, O 2.35", "next_site_eV": 1.62, "neighbours_there_Å": "O 1.90, O 1.95, O 2.03, O 2.04", "guest_moves_Å": 2.1, "film's_largest_move_Å": 1.4, "lesser_sites_passed": 2}], "film's_bonds_changed_at_the_end": {"broken": {"Zr–O": 2}, "made": {"Zr–O": 2}}, "lasting_change_in_the_film_eV": 0.33}}}, "run_times": ["further relaxations at one charge, in r²SCAN at the searches' cutoff, in our DFT code, 3 runs (109 atoms): 156 to 182 s each on one H100.", "a stretch of the search for hops, in r²SCAN at the searches' cutoff, in our DFT code, 6 runs (109 atoms): 1,129 to 3,674 s each on one H100.", "single points in r²SCAN, with the search for lower states, in our DFT code, 10 runs (108 to 109 atoms): 200 to 1,779 s each on 8 vCPUs (AMD EPYC, AMD EPYC 9755, Intel Xeon, Intel Xeon Platinum 8488C).", "single points in r²SCAN, then r²SCAN+rVV10, then PBEsol, with the search for lower states, in our DFT code, 9 runs (109 atoms): 259 to 522 s each on 8 vCPUs (AMD EPYC, AMD EPYC 9755, Intel Xeon).", "single points in HSE06, then DD-PBE0, with the search for lower states, in our DFT code, 9 runs (109 atoms): 34 to 56 s each on one H100.", "relaxations of the film with the guest taken out, in r²SCAN at the searches' cutoff, in our DFT code, 3 runs (108 atoms): 245 to 260 s each on 4 vCPUs (AMD EPYC 9755).", "searches for saddles and their ends with a learned potential, and not DFT, 4 runs (109 atoms): 294 to 440 s each on one shared H100.", "saddles from proposed paths, in r²SCAN at the searches' cutoff, in our DFT code, 2 runs (109 atoms): 166 to 211 s each on one H100.", "bands that could complete a lower chain, in r²SCAN at the searches' cutoff, in our DFT code, 3 runs (109 atoms): 57 to 112 s each on one H100."]}